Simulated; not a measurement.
{"formula": "LiY2AlO", "space_group": "P4/mmm", "property": "plasma frequency and Fermi velocity", "method": {"name": "r²SCAN", "program": "The DFT code and BoltzTraP2 26.3.1", "known_error": "In our tests on 28 metals, its plasma frequencies missed the measured ones by 13% in the median and were mostly too high, most of all in the magnets Fe and FeSn, at 1.7 and 2.6 times the measured."}, "notes": ["BoltzTraP2 interpolated the bands from 210 irreducible k-points. The sums over the Fermi surface are at 300 K, without spin–orbit coupling. The plasma frequency is Drude's, unscreened. All electrons are taken to have one mean free path λ, which isn't calculated. Correlations that make electrons heavier are left out."], "values": {"plasma_frequency_eV": 1.86, "rms_fermi_velocity_1e5_m_per_s": 3.99, "resistivity_times_mean_free_path_1e-16_ohm_m2": 61.8, "lowest_plasma_frequency_eV": 1.59, "highest_plasma_frequency_eV": 2.3, "resistivity_times_mean_free_path_along_best_axis_1e-16_ohm_m2": 45.1, "resistivity_times_mean_free_path_along_worst_axis_1e-16_ohm_m2": 76.0}, "structure": {"cell": {"a": 4.764, "c": 4.095}, "sites": [["Li", "1a", 0, 0, 0], ["Y", "2e", 0, 0.5, 0.5], ["Al", "1c", 0.5, 0.5, 0], ["O", "1b", 0, 0, 0.5]], "relaxed_in": "r²SCAN", "starting_structure": "a calculated one from the Open Quantum Materials Database"}, "ground_state": {"method": "r²SCAN", "program": "dft", "energy_above_hull_meV_per_atom": 0, "magnetic_order": "none"}, "notes_on_the_results": {"notes": ["The plasma frequency is 1.59 eV in the ab plane and 2.30 along c, with a root mean square of 1.86. On their own k-mesh, these sums have 0.15 states per eV and atom at the Fermi level.", "The resistivity times λ is 76.0 × 10⁻¹⁶ Ω m² in the ab plane and 45.1 along c, with a harmonic mean of 61.8."]}, "run_times": {"this_property": ["r²SCAN single point with band energies, 3 runs (5 atoms, 448 k-points): from 7 s (bands at 90 k-points) to 12 s (bands at 320 k-points) on 4 vCPUs (Intel Xeon), summing to 27 s.", "BoltzTraP2, band interpolation and Boltzmann transport, 2 runs (5 atoms, 3 bands): 4 s (90 irreducible k-points) and 4 s (210 irreducible k-points) on 4 vCPUs (Intel Xeon).", "Together these used 2.3 vCPU-minutes."]}}